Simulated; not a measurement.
{"formula": "C10H4N2S2", "space_group": "P-1", "property": "effective masses", "method": {"name": "r²SCAN+rVV10 without spin–orbit coupling or phonons, as the bare bands' conductivity masses, averaged over each edge's carriers at 300 K", "program": "The DFT code and BoltzTraP2 26.3.1", "known_error": "We have no test on crystals of molecules, whose masses depend strongly on the functional, and whose real carriers often hop as small polarons."}, "notes": ["A carrier's mass is the harmonic mean over directions.", "The distance to the next band is the least at one k-point, among the states within 0.1 eV of the edge.", "Coordinates of k are in the reciprocal axes of the conventional cell."], "caution": "The crystal's structure or ground state is in some doubt; see the notes after the results.", "values": {"electron_mass_mₑ": 2.8, "electron_masses_by_direction_mₑ": {"at 11° from the normal to the ac plane": 1.4, "at 10° from a": 3.6, "at 10° from c": 12}, "electron_density_of_states_mass_mₑ": 3.1, "effective_density_of_conduction_states_at_300_K_per_cm3": 1.4e+20, "conduction_bottom_at": "zone-boundary point k = (0.5, 0.5, 0)", "distance_to_the_next_conduction_band_eV": 1.29, "hole_mass_mₑ": 2.1, "hole_masses_by_direction_mₑ": {"at 2° from the normal to the bc plane": 1.2, "at 15° from [011]": 2.0, "at 10° from [01−1]": 12}, "hole_density_of_states_mass_mₑ": 2.6, "effective_density_of_valence_states_at_300_K_per_cm3": 1e+20, "valence_top_at": "Γ", "distance_to_the_next_valence_band_eV": 1.29}, "structure": {"cell": {"a": 3.738, "b": 7.371, "c": 8.069, "alpha": 87.48, "beta": 84.72, "gamma": 82.84}, "sites": [["C", "2i", 0.0163, 0.4379, 0.4329], ["C", "2i", 0.0196, 0.6825, 0.8259], ["C", "2i", 0.0931, 0.5294, 0.7263], ["C", "2i", 0.1467, 0.1668, 0.2577], ["C", "2i", 0.2598, 0.9917, 0.1977], ["H", "2i", 0.0872, 0.6875, 0.9529], ["H", "2i", 0.2264, 0.3985, 0.7681], ["N", "2i", 0.3566, 0.8453, 0.1517], ["S", "2i", 0.2099, 0.2149, 0.4598]], "relaxed_in": "r²SCAN+rVV10", "starting_structure": "a measured one from the Crystallography Open Database"}, "ground_state": {"method": "r²SCAN+rVV10", "program": "dft", "energy_above_hull_meV_per_atom": 333, "magnetic_order": "none"}, "notes_on_the_results": {"notes": ["The remaining notes are on the crystal's structure and ground state.", "In our tests on crystals of molecules, so narrow a gap in r²SCAN+rVV10 was typically 25 to 40% narrower than HSE06's, which may itself be too narrow."]}, "run_times": {"this_property": ["r²SCAN+rVV10 single point with band energies, 5 runs (18 atoms, 48 k-points): from 9 s (bands at 269 k-points) to 11 s (bands at 294 k-points) on 16 vCPUs (AMD EPYC), summing to 50 s.", "BoltzTraP2, band interpolation and Boltzmann transport (18 atoms, 2 bands, 645 irreducible k-points): 12 s on 4 vCPUs (AMD EPYC).", "Together these used 14 vCPU-minutes."]}}